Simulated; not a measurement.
{"formula": "Rb2PdP2", "space_group": "Cmcm", "property": "lattice thermal conductivity", "of": {"temperature_K": 300}, "method": {"name": "the phonons' Boltzmann equation with three-phonon, four-phonon and isotope scattering, and wave-like tunnelling between branches, on forces from r²SCAN+rVV10", "program": "The DFT code, phono3py 4.13 and FourPhonon 1.3, with our own scripts for the force constants", "known_error": "In our test of r²SCAN near 300 K on 44 crystals that are bonded in three dimensions, it lay typically 13% above single crystals' measured values and 50% above polycrystals', and one in ten was off by a factor of 2."}, "notes": ["The crystal is taken as perfectly ordered, and any mixing of its elements on one kind of site, as in a solid solution, would usually lower the conductivity, and greatly if their masses differ widely.", "The conductivity is a mean over directions, for the perfect lattice as it is at 0 K, whether or not that survives to this temperature.", "The force constants were fitted to the forces in 128 randomly displaced supercells, with Born charges found by perturbation theory with r²SCAN.", "The strongest bonds set the cubic forces' share, which says little of a loosely held atom.", "The carriers' medians are weighted by the heat that each mode carries, and that of the free path needn't be the product of the other two. These medians follow whichever modes still carry the heat, so more scattering can raise them.", "The carriers' speed along a direction is only its part that way, and the figures that name no direction are of the mean.", "Branches are counted from the lowest at each wavevector.", "The phonons' mesh has 990 wavevectors, and a listed mode's share of the heat is that of all its equivalent wavevectors together. The modes nearest Γ also stand for the longer waves that the mesh misses, so their shares, and those of the lowest frequencies, depend on the mesh. The four-phonon rates are sampled at random, so the lifetime and share of a mode that is scattered mostly that way can be far off.", "Tunnelling between branches is in the conductivity, and is left out of the shares of the heat and of the medians.", "An element's sites are numbered in the order in which the structure lists them.", "Wavevectors q are in the reciprocal axes of the conventional cell. After ≡ comes the shortest equivalent one.", "The remaining notes are on the crystal's structure and ground state.", "The gap in r²SCAN+rVV10 is typically 20 to 30% too narrow, by our tests."], "structure": {"cell": {"a": 6.526, "b": 14.4, "c": 5.987}, "sites": [["Rb", "4c", 0, 0.2113, 0.25], ["Rb", "4c", 0, 0.5826, 0.25], ["Pd", "4a", 0, 0, 0], ["P", "8g", 0.1662, 0.8929, 0.25]], "relaxed_in": "r²SCAN+rVV10", "starting_structure": "a calculated one from the Materials Project"}, "values": {"conductivity_W_per_m_K": 1.2, "conductivity_by_axis_W_per_m_K": {"a": 0.94, "b": 0.82, "c": 1.7}, "isotopically_pure_conductivity_W_per_m_K": 1.2, "conductivity_in_100_nm_grains_W_per_m_K": 0.96, "conductivity_by_axis_within_one_100_nm_grain_W_per_m_K": {"a": 0.79, "b": 0.65, "c": 1.5}, "frequency_below_which_heat_is_carried_in_100_nm_grains_cm-1": {"50%": 42, "90%": 129}, "percent_of_heat_by_the_lowest_three_branches_in_100_nm_grains": 57, "lattice_thermal_diffusivity_mm2_per_s": 0.84, "isochoric_heat_capacity_MJ_per_m3_K": 1.38, "heat_carriers": {"median_free_path_nm": 9.1, "median_speed_km_per_s": 1.6, "median_lifetime_ps": 5.6, "percent_of_heat_capacity_that_carries_half_the_heat": 2.2}, "heat_carriers_along_the_best_direction": {"median_speed_km_per_s": 1.3, "median_lifetime_ps": 4.6, "percent_of_heat_capacity_that_carries_half_the_heat": 2.5}, "heat_carriers_along_the_worst_direction": {"median_speed_km_per_s": 1.3, "median_lifetime_ps": 8.2, "percent_of_heat_capacity_that_carries_half_the_heat": 0.48}, "frequency_below_which_heat_is_carried_cm-1": {"50%": 37, "90%": 117}, "percent_of_heat_by_frequency_cm-1": {"0 to 25": 30, "25 to 50": 33, "50 to 75": 15, "75 to 100": 8, "100 to 125": 4, "125 to 150": 1, "150 to 175": 0, "175 to 200": 0, "200 to 225": 1, "225 to 250": 2, "over 250": 4}, "percent_of_heat_by_branch": {"1": 20, "2": 24, "3": 20, "4": 3, "5": 3, "6": 4, "7 to 30": 26}, "modes_that_carry_the_most_heat": [{"branch": 3, "at": "q = (0, 0, 1/11)", "equivalent_wavevectors": 2, "frequency_cm-1": 19, "speed_km_per_s": 3.6, "lifetime_ps": 30, "percent_of_heat": 2.0}, {"branch": 3, "at": "q = (1/9, 0, 0)", "equivalent_wavevectors": 2, "frequency_cm-1": 18, "speed_km_per_s": 3.2, "lifetime_ps": 33, "percent_of_heat": 2.0}, {"branch": 3, "at": "q = (0, 1/5, 1/11)", "equivalent_wavevectors": 4, "frequency_cm-1": 24, "speed_km_per_s": 3.4, "lifetime_ps": 19, "percent_of_heat": 1.9}, {"branch": 1, "at": "q = (0, 1/5, 0)", "equivalent_wavevectors": 2, "frequency_cm-1": 10, "speed_km_per_s": 2.0, "lifetime_ps": 98, "percent_of_heat": 1.8}, {"branch": 2, "at": "q = (0, 0, 1/11)", "equivalent_wavevectors": 2, "frequency_cm-1": 11, "speed_km_per_s": 2.1, "lifetime_ps": 70, "percent_of_heat": 1.6}, {"branch": 3, "at": "q = (0, 1/5, 0)", "equivalent_wavevectors": 2, "frequency_cm-1": 14, "speed_km_per_s": 2.9, "lifetime_ps": 44, "percent_of_heat": 1.6}, {"branch": 2, "at": "q = (1/9, 1/5, 1/11)", "equivalent_wavevectors": 8, "frequency_cm-1": 20, "speed_km_per_s": 2.1, "lifetime_ps": 20, "percent_of_heat": 1.5}, {"branch": 2, "at": "q = (1/9, 0, 1/11)", "equivalent_wavevectors": 4, "frequency_cm-1": 17, "speed_km_per_s": 2.1, "lifetime_ps": 33, "percent_of_heat": 1.4}], "heat_capacity_weighted_anharmonic_linewidth_percent_of_frequency": 2.5, "cubic_forces_at_classical_thermal_displacements_percent_of_harmonic": 22, "four_phonon_percent_of_heat_carrying_phonons_scattering": 16, "tunnelling_percent_of_conductivity": 8}, "ground_state": {"method": "r²SCAN+rVV10", "program": "dft", "energy_above_hull_meV_per_atom": 0, "magnetic_order": "none"}, "notes_on_the_results": {"notes": ["The conductivity would be 25% higher without four-phonon scattering, and unchanged in the relaxation-time approximation.", "Our own correction for the longest sound waves, which phono3py's mesh samples poorly, gives 8% of the conductivity.", "The grains' walls are taken to scatter every phonon. The conductivity in grains includes 0.10 W/(m K) of tunnelling, which was calculated again with the walls' scattering added to the modes' widths. The values by axis within one grain include tunnelling.", "Tunnelling isn't calculated again for the mean values without four-phonon scattering and with one isotope of each element, but is held at 0.10 W/(m K).", "By the fitted force constants, the lowest optical mode at Γ is 56 cm⁻¹, moving the atoms mostly along c, with 90% of its kinetic energy on Rb (73% on Rb2 and 17% on Rb1); and the lowest mode of the waves that double the cell, at the zone-boundary point q = (1, 0, 0) ≡ (0, 1, 0), is 34 cm⁻¹, moving the atoms mostly along c, with 44% of its kinetic energy on Rb (31% on Rb2 and 13% on Rb1), 38% on Pd and 18% on P. Under 40 cm⁻¹ the fit can be off by tens of cm⁻¹, and can hide a weak instability. A mode can be low because its atoms are heavy, so these shares needn't show which atom is held most loosely.", "A separate calculation of its harmonic spectrum, by frozen waves, found no imaginary mode at its own wavevectors."]}, "run_times": {"this_property": ["Drawing of randomly displaced supercells: 1 s on 4 vCPUs (AMD EPYC).", "r²SCAN+rVV10 single point, 122 runs: from 6 s (30 atoms, 2×2×2 k-mesh) to 30 s (50 atoms, 12 k-points) on 16 vCPUs (Intel Xeon), summing to 32 min.", "r²SCAN+rVV10 single point, 10 runs (30 atoms, 6 k-points): 20 to 29 s each on 4 vCPUs (Intel Xeon), summing to 4.0 min.", "r²SCAN DFPT permittivity and Born charges with their ground state (10 atoms, 96 k-points, further k-points of its own for the field's response): 52 s on 16 vCPUs (Intel Xeon).", "phono3py and FourPhonon, phonon Boltzmann transport with three-phonon scattering and randomly sampled four-phonon processes, after a fit of force constants to given forces (10 atoms, 990 three-phonon q-points): 4.4 min on 16 vCPUs (Intel Xeon).", "Together these used 10 vCPU-hours."]}}